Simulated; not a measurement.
{"formula": "C2H10MoN2O10S2", "space_group": "C2/c", "property": "band gap", "method": {"name": "HSE06, without phonons or spin–orbit coupling, but for the values that name the coupling", "program": "dft"}, "notes": ["Coordinates of k are in the reciprocal axes of the conventional cell."], "values": {"band_gap_eV": 4.37, "gap_type": "direct", "valence_top_at": "zone-boundary point k = (0, 1, 0)", "conduction_bottom_at": "zone-boundary point k = (0, 1, 0)", "least_direct_gap_eV": 4.37, "band_gap_with_spin_orbit_eV": 4.36}, "structure": {"cell": {"a": 9.665, "b": 13.469, "c": 8.652, "beta": 120.43}, "sites": [["N", "8f", 0.0517, 0.1827, 0.0673], ["H", "8f", 0.0157, 0.1913, 0.5696], ["H", "8f", 0.0977, 0.1115, 0.0942], ["H", "8f", 0.1129, 0.2672, 0.3992], ["H", "8f", 0.1371, 0.1352, 0.3988], ["H", "8f", 0.1453, 0.2333, 0.1148], ["Mo", "4e", 0, 0.5553, 0.25], ["C", "8f", 0.0511, 0.1964, 0.3518], ["S", "8f", 0.2503, 0.4261, 0.1776], ["O", "8f", 0.0864, 0.3679, 0.6677], ["O", "8f", 0.1073, 0.4244, 0.2009], ["O", "8f", 0.122, 0.0124, 0.6909], ["O", "8f", 0.1947, 0.4712, 0.9925], ["O", "8f", 0.1986, 0.1763, 0.8219]], "relaxed_in": "r²SCAN+U+rVV10 (U = 2.7 eV on Mo)", "starting_structure": "a measured one from the Crystallography Open Database"}, "ground_state": {"method": "r²SCAN+U+rVV10", "program": "dft", "energy_above_hull_meV_per_atom": 103, "band_gap_eV": 3.29, "magnetic_order": "none"}, "notes_on_the_results": {"notes": ["The gap with spin–orbit coupling is HSE06's, less the 0.01 eV that the coupling takes from the gap in r²SCAN on this structure."], "on_the_method": {"known_error": "In our tests on 35 oxides of early transition metals to which it gave over 4 eV, HSE06's gap was always wider than the measured one, mostly an edge of absorption, by 1.0 eV on average."}}, "run_times": {"this_property": ["HSE06 single point with band energies (54 atoms, 18 k-points, bands at 5 k-points): 23 s on 16 vCPUs (AMD EPYC).", "r²SCAN single point, 2 runs (54 atoms): 5 s (3×3×3 k-mesh) and 9 s (84 k-points) on 16 vCPUs (AMD EPYC).", "r²SCAN single point with band energies, 3 runs (54 atoms, 3×3×3 k-mesh): from 7 s (bands at 22 k-points) to 32 s (bands at 72 k-points) on 16 vCPUs, summing to 51 s.", "r²SCAN+SOC single point with band energies (54 atoms, 3×3×3 k-mesh, with a search for the band edges over many further k-points): 30 s on 16 vCPUs (Intel Xeon).", "Together these used 31 vCPU-minutes.", "Of these, the runs added for a hybrid functional (methods run: HSE06) used 6.1 vCPU-minutes.", "Of these, the runs added for a study of the band edges with spin–orbit coupling (methods run: r²SCAN, r²SCAN+SOC) used 25 vCPU-minutes.", "A calculation may also rest on runs that weren't added for it."]}}